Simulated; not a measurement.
{"formula": "Hg3TeCl4", "space_group": "Pbca", "property": "relaxed structure and formation energy", "method": {"name": "r²SCAN+rVV10", "program": "dft"}, "notes": ["A learned potential took the relaxation's first steps, and DFT finished it. No distortion of lower symmetry was looked for, except any that an order of spins or orbitals brings, so the crystal may be unstable against one.", "The values with spin–orbit coupling rest on a further run, with no atom moved. All the others leave it out.", "The hull is built from a list of measured and predicted phases of these elements, in the same method. Most of those were relaxed by a learned potential and then loosely by DFT, which in a few left the potential's cell as it was.", "A label such as Hg1 counts that element's sites, in the structure's order.", "Our list of phases has no other structure of this formula, so none was compared.", "The gap of a halide in r²SCAN+rVV10 is typically 25 to 35% too narrow, by our tests."], "structure": {"cell": {"a": 11.387, "b": 12.043, "c": 12.777}, "sites": [["Hg", "8c", 0.0731, 0.0881, 0.1753], ["Hg", "8c", 0.1934, 0.6797, 0.7731], ["Hg", "8c", 0.2053, 0.0795, 0.4896], ["Te", "8c", 0.0955, 0.6142, 0.5941], ["Cl", "8c", 0.0255, 0.0807, 0.3933], ["Cl", "8c", 0.0704, 0.2101, 0.6727], ["Cl", "8c", 0.1869, 0.5932, 0.2806], ["Cl", "8c", 0.2394, 0.1616, 0.9513]], "relaxed_in": "r²SCAN+rVV10", "before_relaxation": {"source": "a calculated one from the Materials Project", "space_group": "Pbca", "cell": {"a": 11.757, "b": 12.381, "c": 12.858}, "sites": [["Hg", "8c", 0.0905, 0.0938, 0.1797], ["Hg", "8c", 0.1853, 0.6812, 0.7748], ["Hg", "8c", 0.2162, 0.0837, 0.4885], ["Te", "8c", 0.0932, 0.6049, 0.5994], ["Cl", "8c", 0.0403, 0.0819, 0.3956], ["Cl", "8c", 0.0805, 0.2103, 0.6767], ["Cl", "8c", 0.1783, 0.6001, 0.2794], ["Cl", "8c", 0.247, 0.1618, 0.9517]]}}, "values": {"formation_energy_eV_per_atom": -0.739, "energy_above_hull_meV_per_atom": 0, "cohesive_energy_eV_per_atom": 1.99, "band_gap_eV": 2.56, "gap_is_direct": true, "least_direct_gap_eV": 2.56, "density_g_per_cm3": 6.61, "volume_Å3_per_atom": 27.38, "magnetic_order": "none", "formation_energy_with_spin_orbit_eV_per_atom": -0.734, "band_gap_with_spin_orbit_eV": 2.54, "least_direct_gap_with_spin_orbit_eV": 2.54, "dimensions_of_bonding": 3, "is_polar": false, "nearest_neighbours_Å": {"Hg–Cl": 2.39, "Hg–Te": 2.66}, "neighbours": {"Hg1 and Hg2": "4 Cl (1 at 2.41 to 2.43 and 3 at 2.74 to 3.10 Å) and 1 Te at 2.66 Å [1 more Cl at 3.54 to 3.56 Å]", "Hg3": "5 Cl (1 at 2.39 and 4 at 2.94 to 3.21 Å) and 1 Te at 2.66 Å [1 more Cl at 3.59 Å]", "Te": "3 Hg at 2.66 Å", "Cl1": "2 Hg at 2.39 and 2.84 Å (110° apart)", "Cl2": "4 Hg (1 at 2.43 and 3 at 3.00 to 3.21 Å)", "Cl3": "4 Hg at 2.74 to 3.05 Å", "Cl4": "3 Hg (1 at 2.41, 1 at 3.01 and 1 at 3.18 Å)"}, "shortest_distances_of_other_pairs_Å": {"Hg–Hg": 3.72}, "lowest_mixture_of_other_formulas": [{"formula": "Hg2TeCl3", "space_group": "P2_1/c", "share_of_atoms": 0.75, "formation_energy_eV_per_atom": -0.709, "structure_is_by_analogy": true}, {"formula": "HgCl", "space_group": "I4/mmm", "share_of_atoms": 0.25, "formation_energy_eV_per_atom": -0.738, "structure_is_from": "the Materials Project"}], "energy_above_that_mixture_meV_per_atom": -23}, "measured": ["Measured on Hg3TeCl4 (orthorhombic): density 6.52 g/cm³."], "notes_on_the_results": {"notes": ["Through its 1 Te and 4 Cl, Hg1 shares edges with 3 Hg, and corners with 6 Hg (Hg–Te/Cl–Hg 89 to 164°). Through its 1 Te and 4 Cl, Hg2 shares edges with 4 Hg, and corners with 5 Hg (Hg–Te/Cl–Hg 89 to 139°). Through its 1 Te and 5 Cl, Hg3 shares edges with 3 Hg, and corners with 7 Hg (Hg–Te/Cl–Hg 98 to 161°).", "The formation energy is relative to solid Hg, trigonal Te and Cl₂ molecules.", "The relaxed crystal is itself among the listed phases, one from the Materials Project, and the Materials Project or the COD lists a sample in its space group.", "No moments survive from a start with parallel spins.", "The band gap is direct, at Γ."], "on_the_method": {"known_error": "On compounds with a large volume per atom in our tests, it missed measured formation enthalpies by 0.06 eV per atom and volumes by 1.7% on average. Its competing phases and elements may have used any of our builds. Put on one zero, their energies agreed within 0.13 meV per atom in nine of ten, but about one magnetic run in fifty ended in another state."}}, "run_times": {"relaxation_and_ground_state": ["The learned potential PET-MAD, first guess at the structure, which DFT may not use (64 atoms): 15 s on 4 vCPUs (AMD EPYC).", "r²SCAN+rVV10 single point, 2 runs (64 atoms): 23 s (4 k-points) and 67 s (8 k-points, spin-polarised) on 16 vCPUs (Intel Xeon).", "r²SCAN+rVV10 relaxation, 2 runs (64 atoms): 94 s (36 k-points, 2 steps) and 2.0 min (8 k-points, 10 steps) on 16 vCPUs (Intel Xeon).", "r²SCAN+rVV10 single point with band energies, 2 runs (64 atoms, 8 k-points): 35 s (bands at 4 k-points) and 2.2 min (bands at 33 k-points) on 16 vCPUs (Intel Xeon).", "r²SCAN+rVV10+SOC single point with band energies (64 atoms, 4 k-points, bands at 9 k-points): 4.4 min on 16 vCPUs (Intel Xeon).", "Together these used 3.3 vCPU-hours."]}}